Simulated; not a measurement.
{"formula": "CaNi4GeP2", "space_group": "P4/mmm", "property": "optical response and colour of a metal", "method": {"name": "r²SCAN", "program": "dft", "known_error": "In our tests on 21 metals, its reflectance near 633 nm missed the measured one by 4 percentage points in the median, but by 19 to 28 in copper, TiN and AuAl₂, and in an earlier test by 38 in VN."}, "notes": ["The spectrum is that of independent particles, without local fields or spin–orbit coupling. The free electrons' damping isn't calculated, but taken as 0.1 eV. The transitions between bands are smeared by 0.1 eV, and their lifetimes, which would smooth peaks and dips, are left out.", "A reflectance is a flat surface's at normal incidence, and the colour is that of its mirror reflection in daylight. They and ε are means over polarisations. The film is free-standing and has that mean ε, and the sunlight is AM1.5G. The sphere is far smaller than the wavelength, and a value for a range is a mean over photon energy.", "The lowest plasmon is taken as the first energy at which ε₁ rises through zero with an ε₂ under 2, or under 5 if that zero is sharp. The strongest peak of energy loss can lie far higher. Over 8 eV ε₁ often grazes zero, so the plasmon can be many eV wide, and another zero could have counted. Its energy hasn't been tested against measurement."], "structure": {"cell": {"a": 3.888, "c": 7.276}, "sites": [["Ca", "1a", 0, 0, 0], ["Ni", "4i", 0, 0.5, 0.3128], ["Ge", "1b", 0, 0, 0.5], ["P", "2h", 0.5, 0.5, 0.161]], "relaxed_in": "r²SCAN", "starting_structure": "a calculated one from the Alexandria database"}, "values": {"unscreened_plasma_energy_of_free_electrons_eV": 4.36, "least_unscreened_plasma_energy_over_polarisations_eV": 3.38, "polarisation_of_plasmon_and_onset": "across c", "lowest_plasmon_eV": 18.18, "interband_onset_eV": null, "reflectance_percent": {"450 nm": 39, "550 nm": 48, "633 nm": 48, "650 nm": 48}, "permittivity_at_633_nm": {"ε1": -1.7, "ε2": 13}, "interband_ε2": {"0.5 eV": 38, "0.75 eV": 30, "1 eV": 40, "1.25 eV": 25, "1.5 eV": 15, "2 eV": 13, "3 eV": 9.4, "5 eV": 7.2}, "plasmonic_quality_−ε1/ε2_at_633_nm": 0.13, "colour_CIELAB": {"L*": 74, "a*": -2, "b*": 8, "C*": 8}, "sunlight_absorbed_by_an_opaque_piece_percent": 44, "daylight_through_a_10_nm_film_percent": 36, "width_of_hyperbolic_range_eV": 0.0, "absorption_of_a_small_sphere_in_water_um2_per_um3": {"400 to 700 nm": 22, "700 to 1350 nm": 7.3}, "mean_interband_ε2_from_800_to_2500_nm": 29}, "ground_state": {"method": "r²SCAN", "program": "dft", "energy_above_hull_meV_per_atom": 57, "magnetic_order": "none"}, "notes_on_the_results": {"notes": ["The free electrons' plasma energy is 4.36 eV (4.8 across c and 3.4 along c). The plasmon is given for light polarised across c, where the crystal conducts best. That polarisation's ε₁ first rises through zero at 1.91 eV, but with an ε₂ of 11 that is too damped to count as a plasmon. The lowest zero that is sharp, or has little loss, is the plasmon at 18.18 eV.", "Up to 8 eV, the mean ε₂ of the transitions between bands has a local peak of 40 at 1.0 eV. For light polarised across c, the ε₂ of the transitions between bands is already over 1 at 0.3 eV, the lowest energy that is looked at, so no onset is given. A clear window, in which it stays under 1 just above the plasmon, is looked for only where the plasmon lies under 5 eV.", "At 633 nm, by axis, ε is 0.51 + 11i across c and −6.1 + 18i along c. Depending on the polarisation, it reflects 43% across c and 59% along c, a contrast of 16 points.", "The absorption of a small sphere of it in water has no strong, clear peak between 0.5 and 5 eV, but rises to 50 μm² per μm³ by 5 eV. The sphere's plasmon needs ε₁ near −3.5 and a small ε₂.", "From 1.92 eV to 2.85 eV, ε₁ is negative for one polarisation and positive for another, and that is the widest of several such stretches. But to count as hyperbolic it has to be larger in size than ε₂ in both, and no such range is 0.05 eV wide. Within that stretch it comes nearest at 2.73 eV, where ε is 1.9 + 9.9i across c and −1.5 + 7.3i along c."]}, "run_times": {"this_property": ["r²SCAN single point with independent-particle optics (8 atoms, 512 k-points, 116 bands, k·p interpolation between the k-points): 78 s on 4 vCPUs (AMD EPYC)."]}}